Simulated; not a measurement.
{"formula": "K2YF5", "space_group": "Pnma", "property": "band gap", "method": {"name": "HSE06, without phonons or spin–orbit coupling, but for the values that name the coupling", "program": "dft"}, "structure": {"cell": {"a": 10.723, "b": 7.244, "c": 6.563}, "sites": [["K", "8d", 0.1709, 0.0035, 0.0359], ["Y", "4c", 0.003, 0.25, 0.5652], ["F", "4c", 0.0122, 0.25, 0.8978], ["F", "4c", 0.1683, 0.25, 0.3705], ["F", "4c", 0.3063, 0.25, 0.8383], ["F", "8d", 0.0761, 0.5351, 0.649]], "relaxed_in": "r²SCAN", "starting_structure": "a measured one from the Crystallography Open Database"}, "values": {"band_gap_eV": 9.22, "gap_type": "direct", "valence_top_at": "Γ", "conduction_bottom_at": "Γ", "least_direct_gap_eV": 9.22, "band_gap_with_spin_orbit_eV": 9.22}, "ground_state": {"method": "r²SCAN", "program": "dft", "energy_above_hull_meV_per_atom": 0, "band_gap_eV": 7.9, "magnetic_order": "none"}, "notes_on_the_results": {"notes": ["Spin–orbit coupling doesn't change the gap in r²SCAN on this structure, and so is taken not to change HSE06's."], "on_the_method": {"known_error": "In our tests on 19 halides to which it gave over 6 eV, HSE06 was 2 eV narrower than the measured gap on average."}}, "run_times": {"this_property": ["HSE06 single point with band energies (32 atoms, 12 k-points, bands at 6 k-points): 39 s on 16 vCPUs (AMD EPYC).", "r²SCAN+SOC single point with band energies (32 atoms, 24 k-points, with a search for the band edges over many further k-points): 32 s on 16 vCPUs (AMD EPYC).", "Together these used 19 vCPU-minutes.", "Of these, the runs added for a study of the band edges with spin–orbit coupling (methods run: r²SCAN+SOC) used 8.5 vCPU-minutes.", "A calculation may also rest on runs that weren't added for it."]}}